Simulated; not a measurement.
{"formula": "NiAu2Sn2", "space_group": "I4_1/amd", "property": "electric field gradients and quadrupole couplings", "method": {"name": "r²SCAN", "program": "our DFT code", "known_error": "These runs use's own PAW data, which differ from the ground state's."}, "notes": ["The gradients are for atoms at rest. Vzz is the tensor's principal value of largest size. A coupling is the size of eQVzz/h, for the isotope's tabulated quadrupole moment Q (Stone, IAEA, INDC(NDS)-0833, 2021).", "Spin–orbit coupling is left out, which can move the gradients at and beside Au and Sn. In our tests it moved some heavy elements' by next to nothing, and Bi's in Bi₂Se₃ by over half."], "caution": "Some of these results are doubtful; see the notes after them.", "structure": {"origin_choice": 2, "cell": {"a": 4.129, "c": 22.568}, "sites": [["Ni", "4a", 0, 0.75, 0.125], ["Au", "8e", 0, 0.25, 0.2034], ["Sn", "8e", 0, 0.25, 0.0625]], "relaxed_in": "r²SCAN", "starting_structure": "a calculated one from the Alexandria database"}, "values": {"sites": {"Ni": {"Vzz_1e21_V_per_m2": 1.15, "asymmetry": 0.0, "isotope": "61Ni", "quadrupole_coupling_size_MHz": 4.49, "highest_NQR_line_MHz": 2.25}, "Au": {"Vzz_1e21_V_per_m2": 6.06, "asymmetry": 0.81, "Vzz_axis": "at right angles to c", "isotope": "197Au", "quadrupole_coupling_size_MHz": 80.2, "highest_NQR_line_MHz": 44.2}, "Sn": {"Vzz_1e21_V_per_m2": -19.3, "asymmetry": 0.24}}}, "ground_state": {"method": "r²SCAN", "program": "our DFT code", "energy_above_hull_meV_per_atom": 108, "magnetic_order": "none"}, "notes_on_the_results": {"notes": ["By Löwdin's projections in our DFT code, Au's d orbitals hold 9.66 electrons, and dxy + dx²−y² − (dxz + dyz)/2 − dz² is −0.01, with z along the axis of Vzz. These counts move charge from anions to cations, so they compare only between sites with like neighbours, and to about 0.03 electron. A positive imbalance makes Vzz more positive, but uneven p orbitals, which aren't counted, often outweigh it.", "The gradient at Au is less sure than the known error says. Those of linear gold(I) were 11 to 38% too small, and those of square-planar gold(III) up to 1.9 mm/s off, most of all where the measured one is near zero.", "The gradient at Ni is less sure than the known error says. In our repeats of gradients over 0.3 × 10²¹ V/m² that passed our other checks, our DFT code's and VASP's sizes differed by over a quarter at 17 of 48 sites of Ni, against 4% of the sites of most other elements.", "At Ni and Sn, a coarser mesh of k-points may change the gradient by up to a quarter, or by 0.04 × 10²¹ V/m² where it is small.", "Where the asymmetry is near 1, Vzz's sign and axis say little."]}, "run_times": {"this_property": ["Our DFT code, r²SCAN single point with electric field gradients (10 atoms, 2,048 k-points): 2.5 min on 4 vCPUs (Intel Xeon).", "Our DFT code, r²SCAN single point with electric field gradients on a coarser k-mesh as a check (10 atoms, 1,024 k-points): 41 s on 4 vCPUs (Intel Xeon).", "Our DFT code, r²SCAN single point (10 atoms, 576 k-points): 61 s on 4 vCPUs (Intel Xeon).", "Together these used 17 vCPU-minutes."]}}